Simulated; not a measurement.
{"formula": "NaSbH2Cl8", "space_group": "C2/m", "property": "Mössbauer parameters", "of": {"nucleus": "121Sb"}, "method": {"name": "r²SCAN+rVV10", "program": "dft", "known_error": "In our tests its isomer shifts missed 16 measured ones by 0.5 mm/s on average, and its quadrupole couplings missed 83 measured ones of various elements, three of them Sb's, by 10% in the median."}, "notes": ["The parameters are for atoms at rest. Velocities are for the γ ray of 37.13 keV. The coupling is eQVzz, for the ground level's tabulated quadrupole moment Q of −543 mb (Stone, IAEA, INDC(NDS)-0833, 2021).", "The isomer shift is against InSb, from the density at the nucleus by a straight line that is fitted to the measured shifts of 16 sites. In our tests that line put InSb itself at +0.47 mm/s, and not at zero. How well it ranks similar crystals hasn't been tested.", "Spin–orbit coupling is left out, which can move the gradients at and beside Sb. In our tests it moved some heavy elements' by next to nothing, and Bi's in Bi₂Se₃ by over half.", "The remaining notes are on the crystal's structure and ground state.", "The gap of a halide in r²SCAN+rVV10 is typically 25 to 35% too narrow, by our tests."], "structure": {"cell": {"a": 9.911, "b": 7.491, "c": 7.718, "beta": 91.93}, "sites": [["Na", "2a", 0, 0, 0], ["Sb", "2c", 0, 0, 0.5], ["H", "4i", 0.2806, 0, 0.8133], ["Cl", "4i", 0.2396, 0, 0.5081], ["Cl", "4i", 0.2872, 0, 0.9818], ["Cl", "8j", 0.0019, 0.2278, 0.7193]], "relaxed_in": "r²SCAN+rVV10", "starting_structure": "a calculated one from the Alexandria database"}, "values": {"sites": {"Sb": {"isomer_shift_mm_per_s": 4.72, "quadrupole_coupling_mm_per_s": 1.76, "Vzz_1e21_V_per_m2": -4.01, "asymmetry": 0.04, "Vzz_axis": "along a (towards a neighbouring Cl)"}}}, "ground_state": {"method": "r²SCAN+rVV10", "program": "dft", "energy_above_hull_meV_per_atom": 5, "magnetic_order": "none"}, "notes_on_the_results": {"notes": ["By Löwdin's projections, Sb's valence shell holds 1.27 s and 2.17 p electrons, of which the p orbital along the axis of Vzz holds 0.73 electrons, and the two across it 0.72 each on average. These counts move charge from anions to cations, so they compare only between sites with like neighbours, and to about 0.03 electron. In our tests an imbalance of under 0.2 electron followed the gradient poorly. In a few test crystals an s electron was worth about −19 mm/s of shift, and a p electron +1.", "The remaining notes are on the crystal's structure and ground state.", "The crystal's relaxation began in space group P-1 with 12 atoms in the primitive cell, and ended within 0.03 Å of the higher symmetry of space group C2/m."]}, "run_times": {"this_property": ["r²SCAN+rVV10 single point with electric field gradients (12 atoms, 144 k-points): 17 s on 16 vCPUs (Intel Xeon).", "r²SCAN+rVV10 single point (12 atoms, 144 k-points): 15 s on 16 vCPUs (Intel Xeon).", "Together these used 8.5 vCPU-minutes."]}}